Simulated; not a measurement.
{"formula": "C12H12N2O2", "space_group": "C2/c", "property": "relaxed structure and formation energy", "method": {"name": "r²SCAN+rVV10", "program": "dft", "known_error": "On molecular and organic crystals with hydrogen in our tests, none with a Hubbard U, it put 14 formation energies 0.1 eV per atom below their measured enthalpies, and made volumes 5% too small, on average. Its competing phases and elements may have used any of our builds. Put on one zero, their energies agreed within 0.13 meV per atom in nine of ten, but about one magnetic run in fifty ended in another state."}, "notes": ["The hull is built from a list of measured and predicted phases of these elements, in the same method. Most of those were relaxed by a learned potential and then loosely by DFT, which in a few left the potential's cell as it was.", "The formation energy leaves out zero-point energy, which matters with so much hydrogen.", "The cohesive energy is relative to free atoms, and not to free molecules.", "An organic compound can lie far above the hull and still keep, since its bonds change only over high barriers.", "The groups are judged by their atoms' distances, and leave out bonds to metals.", "A label such as C1 counts that element's sites, in the structure's order.", "The formation energy is relative to graphite, H₂ molecules, O₂ molecules and N₂ molecules.", "Our list of phases has no other structure of this formula, so none was compared.", "In a crystal of molecules, the gap in r²SCAN+rVV10 was typically 35 to 45% narrower than by G₀W₀ in our tests."], "structure": {"cell": {"a": 10.766, "b": 8.996, "c": 10.351, "beta": 105.93}, "sites": [["C", "8f", 0.033, 0.159, 0.3222], ["C", "8f", 0.0731, 0.2844, 0.5298], ["C", "8f", 0.1143, 0.0454, 0.3844], ["C", "8f", 0.1572, 0.1742, 0.5916], ["C", "8f", 0.1786, 0.0492, 0.5209], ["C", "8f", 0.2303, 0.4288, 0.9131], ["H", "8f", 0.0538, 0.3851, 0.5788], ["H", "8f", 0.1306, 0.0454, 0.8222], ["H", "8f", 0.1534, 0.4738, 0.8305], ["H", "8f", 0.2112, 0.1885, 0.6958], ["H", "8f", 0.1879, 0.3763, 0.986], ["H", "8f", 0.219, 0.1572, 0.1276], ["O", "8f", 0.0765, 0.3749, 0.1568], ["N", "8f", 0.0084, 0.2756, 0.3972]], "relaxed_in": "r²SCAN+rVV10", "before_relaxation": {"source": "a measured one from the Crystallography Open Database", "space_group": "C2/c", "cell": {"a": 11.232, "b": 9.175, "c": 10.444, "beta": 107.09}, "sites": [["C", "8f", 0.033, 0.1661, 0.3227], ["C", "8f", 0.0702, 0.2843, 0.5306], ["C", "8f", 0.1131, 0.0566, 0.3839], ["C", "8f", 0.1523, 0.1782, 0.5905], ["C", "8f", 0.175, 0.058, 0.5205], ["C", "8f", 0.2372, 0.4389, 0.9148], ["H", "8f", 0.0557, 0.3734, 0.5719], ["H", "8f", 0.1252, 0.0222, 0.8285], ["H", "8f", 0.1691, 0.4718, 0.8412], ["H", "8f", 0.1967, 0.1876, 0.6839], ["H", "8f", 0.1998, 0.3993, 0.9789], ["H", "8f", 0.2259, 0.145, 0.1133], ["O", "8f", 0.0768, 0.3749, 0.1566], ["N", "8f", 0.0074, 0.2779, 0.3976]]}}, "values": {"formation_energy_eV_per_atom": -0.057, "energy_above_hull_meV_per_atom": 303, "cohesive_energy_eV_per_atom": 4.91, "band_gap_eV": 2.84, "gap_is_direct": false, "least_direct_gap_eV": 2.88, "density_g_per_cm3": 1.49, "volume_Å3_per_atom": 8.61, "magnetic_order": "none", "covalent_groups_of_non_metals_per_formula_unit": {"C12H12N2O2": 1}, "dimensions_of_bonding": 0, "is_polar": false, "nearest_neighbours_Å": {"C–H": 1.08, "O–N": 1.29, "C–N": 1.36, "C–C": 1.38}, "neighbours": {"C1": "1 N at 1.37 Å and 2 C at 1.38 and 1.47 Å", "C2": "1 H at 1.08 Å, 1 N at 1.36 Å and 1 C at 1.38 Å (N–C–C 121°)", "C3 and C4": "1 H at 1.08 Å and 2 C at 1.38 to 1.40 Å (C–C–C 121 to 122°)", "C5": "3 C (1 at 1.39, 1 at 1.40 and 1 at 1.49 Å)", "C6": "3 H (2 at 1.09 and 1 at 1.10 Å) and 1 C at 1.49 Å", "H1, H2, H3, H4, H5 and H6": "1 C at 1.08 to 1.10 Å", "O": "1 N at 1.29 Å", "N": "1 O at 1.29 Å and 2 C at 1.36 and 1.37 Å"}, "lowest_mixture_of_other_formulas": [{"formula": "NH3·H2O", "space_group": "Pbca", "share_of_atoms": 0.5, "formation_energy_eV_per_atom": -0.675}, {"formula": "C", "share_of_atoms": 0.411}, {"formula": "CH4", "space_group": "I-43m", "share_of_atoms": 0.089, "formation_energy_eV_per_atom": -0.258, "structure_is_from": "the Materials Project"}], "energy_above_that_mixture_meV_per_atom": 303}, "measured": ["Measured at 298 K: a = 11.232 Å, b = 9.175 Å, c = 10.444 Å and β = 107.09° (Kanno and Iijima, Acta Crystallographica C, 1997; COD 2006080). The relaxed volume is 6.3% smaller. In the measured cell, the relaxed fractional coordinates put every atom but H within 0.12 Å of its measured place, and every H within 0.28 Å. A measured place of H is often rough, above all where it was found with X-rays, which hardly see H and put it too near the atom that it is bonded to."], "notes_on_the_results": {"notes": ["DFT reaches this structure both by itself and after a learned potential has taken the relaxation's first steps. No distortion of lower symmetry was looked for, except any that an order of spins or orbitals brings, so the crystal may be unstable against one.", "Its volume ends 6% smaller than in the measured structure from which it began. The calculation leaves out thermal and zero-point expansion.", "The strongest bonds, judged by their lengths, form separate C₁₂H₁₂O₂N₂ groups, and the shortest contact between those is H–H at 2.18 Å. Between atoms other than H it is C–C at 3.23 Å.", "No moments survive from a start with parallel spins.", "The band gap is indirect, from the zone-boundary point k = (0.5, 0.5, 0) to the zone-boundary point k = (1, 0, 0). The least direct gap lies at the zone-boundary point k = (0.5, 0.5, 0). Here k is in the reciprocal axes of the conventional cell."]}, "run_times": {"relaxation_and_ground_state": ["The learned potential PET-MAD, first guess at the structure, which DFT may not use (56 atoms): 31 s on 4 vCPUs (Intel Xeon).", "r²SCAN+rVV10 single point, 2 runs (56 atoms, 24 k-points, spin-polarised): 15 s each on 16 vCPUs (Intel Xeon).", "r²SCAN+rVV10 relaxation, 4 runs (56 atoms): from 11 s (16 k-points, 4 steps) to 28 s (24 k-points, 13 steps) on 16 vCPUs (Intel Xeon), summing to 85 s.", "r²SCAN+rVV10 single point with band energies, 2 runs (56 atoms, 24 k-points): 16 s (bands at 13 k-points) and 17 s (bands at 43 k-points) on 16 vCPUs (Intel Xeon).", "Together these used 42 vCPU-minutes."]}}